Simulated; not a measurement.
{"formula": "YNiIn2", "space_group": "Cmcm", "property": "surface energy and work function", "of": {"face": "(0 0 1)", "termination": "In, with YNi at 1.46 Å beneath it as cut"}, "method": {"name": "r²SCAN on a slab", "program": "dft", "known_error": "In our r²SCAN tests, work functions were 0.2 eV too low on average and up to 0.7 (37 faces of 16 crystals), and five elements' mean surface energies within 21% of measurement; compounds' are untested."}, "notes": ["The slab has no spin, so any moment that Ni would take up at the face is left out.", "The surface stress is rough: in our test on one face of a metal, it went from 0.8 to 1.9 N/m with the mesh and the thickness.", "The slab is bare and stoichiometric. A learned potential (PET-OMat) chose its cut and starting positions, from which r²SCAN relaxed it. A reconstruction may have been missed, and no other thickness was tried."], "structure": {"cell": {"a": 4.311, "b": 10.467, "c": 7.3}, "sites": [["Y", "4c", 0, 0.0674, 0.25], ["Ni", "4c", 0, 0.7876, 0.25], ["In", "8f", 0, 0.3553, 0.0496]], "relaxed_in": "r²SCAN", "starting_structure": "a measured one from the Crystallography Open Database", "slab": {"atoms": 16, "thickness_A": 14.6, "surface_cell": {"a": 4.31, "b": 5.66, "gamma": 67.6}}}, "values": {"surface_energy_J_per_m2": 1.42, "work_function_eV": 4.15, "tensile_surface_stress_averaged_over_directions_N_per_m": 2.0, "outer_atoms_move_out_from_slab_middle_A": {"In": -0.04}}, "ground_state": {"method": "r²SCAN", "program": "dft", "energy_above_hull_meV_per_atom": 0, "magnetic_order": "none"}, "notes_on_the_results": {"notes": ["The cut breaks 17.7 Y–In (3.18 Å), 13.3 In–In (3.11 to 3.17 Å) and 8.9 Ni–In (2.65 Å) bonds per nm², for the two new faces together."]}, "run_times": {"this_property": ["The learned potential PET-OMat, first guess at the structure, which DFT may not use (8 atoms): 11 s on 4 vCPUs (AMD EPYC).", "The learned potential PET-OMat, screening and relaxations of candidate slabs, 3 runs (at most 112 atoms): from 21 s (1 face) to 2.0 min (14 faces) on 16 vCPUs, summing to 2.8 min.", "r²SCAN relaxation in a fixed cell, 3 runs (cell with vacuum): from 14 s (16 atoms, 81 k-points, 5 steps) to 62 s (40 atoms, 20 k-points, 5 steps) on 16 vCPUs, summing to 2.0 min.", "r²SCAN single point, 6 runs: from 9 s (8 atoms, 1,521 k-points) to 95 s (40 atoms, 48 k-points, cell with vacuum) on 16 vCPUs, summing to 5.5 min.", "Together these used 2.8 vCPU-hours.", "These runs were for 3 cuts of its faces together."]}}